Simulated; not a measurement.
{"formula": "YCoZn", "space_group": "C2/m", "property": "magnetocrystalline anisotropy and orbital moments", "method": {"name": "r²SCAN with spin–orbit coupling, in the projected form, by second variation, summed by tetrahedra", "program": "dft", "known_error": "On 20 ferromagnetic metals in our tests, given their measured structures and orders, it had the measured easy direction for 16 and the anisotropy constant within a factor of two for 10, but another order can reverse its sign. r²SCAN has no unique form for spins that can tilt. On 60 random magnets with small cells, in the DFT code but with smearing, older PAW data and coarser k-meshes, the spin–orbit part in its multicollinear form, which we trust less, differed from the projected form's by a median of 21%, and had the other sign for 6. In the projected form, second variation came within 10% of self-consistent runs for 56 of the 58 of those that had both."}, "notes": ["These values belong to the calculated collinear order, which may well not be the real one, and another order would have others.", "The anisotropy is for 0 K, and includes the dipolar energy. We haven't tested the orbital moments against measurements.", "The remaining notes are on the crystal's structure and ground state.", "r²SCAN puts the magnetic metals Cr, Fe and Co too low in energy beside many of their compounds, so one that has been made can seem unstable, most of all where that element is among its competing phases.", "r²SCAN can give a metal moments that are too large, or that the real one lacks, and can choose the wrong order."], "caution": "The crystal's structure or ground state is in some doubt; see the notes after the results.", "structure": {"cell": {"a": 9.936, "b": 4.311, "c": 6.924, "beta": 133.22}, "sites": [["Y", "4i", 0.054, 0, 0.3046], ["Co", "4i", 0.3522, 0, 0.2929], ["Zn", "4i", 0.3265, 0, 0.8961]], "relaxed_in": "r²SCAN", "starting_structure": "a calculated one from the Alexandria database"}, "values": {"anisotropy_constant_MJ_per_m3": 0.27, "anisotropy_energy_meV_per_magnetic_atom": 0.092, "easy_axis": "[0.05 0 1]", "hard_axis": "[1 0 0.93]", "direction_is_clear_of_the_k_point_error": true, "spin_magnetisation_T": 0.2, "orbital_moments_μB": {"spins along [0.05 0 1]": {"Y": -0.009, "Co": 0.077}, "spins along b": {"Y": -0.009, "Co": 0.073}}}, "ground_state": {"method": "r²SCAN", "program": "dft", "energy_above_hull_meV_per_atom": 86, "magnetic_order": "ferromagnetic", "kind_of_order_is_decided_in_this_method": false}, "notes_on_the_results": {"notes": ["Spin–orbit coupling is added to the collinear state by second variation. In r²SCAN the spin moments within atomic spheres are Y −0.16, Co 1.50, Zn −0.03 μB.", "The easiest direction is [0.05 0 1]. Spins along b cost 0.092 meV per magnetic atom more, and along [1 0 0.93], the hardest, 0.153. The barrier between the first two is K = 0.274 MJ/m³, to within about 0.011 from the k-points and how they are summed.", "In meV per magnetic atom, the energy along b less that along [0.05 0 1] is made of +0.088 from spin–orbit coupling in second variation with smearing, +0.003 from removing the smearing and +0.001 from the dipolar fields between the atoms (without a sample's shape). Half the change in each element's spin–orbit energy is Y +0.005, Co +0.092, Zn −0.010. That splits what two elements cause together equally between them, and would add up to the first part if second order were exact.", "Orbital moments are means over a site's atoms, projected on orthogonalised (Löwdin) atomic orbitals, in second variation, and positive where parallel to the atom's spin.", "The anisotropy field 2|K|/M would be 3.53 T and the hardness 3.00, but no field, magnetic hardness or energy product is given as a value where μ₀M is under 0.2 T.", "The dipolar part is summed over the spin density of the run without spin–orbit coupling. It leaves out each atom's field on itself, taking an atom to be all the points that lie nearest to it.", "In its projected form, r²SCAN sees the spin density only along the direction that is being tested, so a tilt of the spins away from that direction has no exchange field.", "The finest k-mesh has 2,880 points. The directions' energies are summed on it by tetrahedra, which have no smearing but converge more slowly with the k-mesh. The density, the spin and orbital moments and the elements' shares have a Gaussian smearing of 0.1 eV. The PAW data and the cutoff, of 561 eV, are the defaults of the DFT code.", "The remaining notes are on the crystal's structure and ground state.", "The magnetic order is undecided, since the lowest states are too close to rank with confidence."]}, "run_times": {"this_property": ["r²SCAN single point (6 atoms, 360 k-points, spin-polarised): 32 s on 4 vCPUs (Intel Xeon).", "NumPy and SciPy, dipolar sum over the spin density: 4 s on 4 vCPUs (Intel Xeon).", "r²SCAN single point with force-theorem magnetic anisotropy, continued from the converged state (6 atoms, 360 k-points, 2,880-point k-mesh for the non-self-consistent bands, spin-polarised): 4.8 min on 4 vCPUs (Intel Xeon).", "Together these used 22 vCPU-minutes."]}}